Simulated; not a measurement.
{"formula": "Rb4Mg3H10", "space_group": "I4/mmm", "property": "effective masses", "method": {"name": "r²SCAN without spin–orbit coupling or phonons, as the bare bands' conductivity masses, averaged over each edge's carriers at 300 K", "program": "The DFT code and BoltzTraP2 26.3.1", "known_error": "In our tests against HSE06 with spin–orbit coupling, r²SCAN's mean masses were 8% off for the electrons of 12 semiconductors and 13% off for the holes of nine, which were mostly too light."}, "notes": ["A carrier's mass is the harmonic mean over directions.", "The distance to the next band is the least at one k-point, among the states within 0.1 eV of the edge.", "Values are capped at 50 mₑ. A heavier mass is only rough, and the interpolation's noise can make it far too light.", "Coordinates of k are in the reciprocal axes of the conventional cell.", "The remaining notes are on the crystal's structure and ground state.", "The gap in r²SCAN is typically 20 to 30% too narrow, by our tests."], "caution": "The crystal's structure or ground state is in some doubt; see the notes after the results.", "structure": {"cell": {"a": 4.117, "c": 30.527}, "sites": [["Rb", "4e", 0, 0, 0.2991], ["Rb", "4e", 0, 0, 0.4332], ["Mg", "2a", 0, 0, 0], ["Mg", "4e", 0, 0, 0.1341], ["H", "4c", 0, 0.5, 0], ["H", "4e", 0, 0, 0.0669], ["H", "4e", 0, 0, 0.1991], ["H", "8g", 0, 0.5, 0.1341]], "relaxed_in": "r²SCAN", "starting_structure": "a calculated one from the Alexandria database"}, "values": {"electron_mass_mₑ": 0.71, "electron_masses_by_direction_mₑ": {"in the ab plane": 0.47, "along c": "over 50"}, "electron_density_of_states_mass_mₑ": 1.2, "effective_density_of_conduction_states_at_300_K_per_cm3": 3.3e+19, "conduction_bottom_at": "zone-boundary point k = (0.5, 0.5, 0)", "distance_to_the_next_conduction_band_eV": 0.89, "hole_mass_mₑ": 1.3, "hole_masses_by_direction_mₑ": {"in the ab plane": 0.84, "along c": "over 50"}, "hole_density_of_states_mass_mₑ": 2.8, "effective_density_of_valence_states_at_300_K_per_cm3": 1.2e+20, "valence_top_at": "Γ", "distance_to_the_next_valence_band_eV": 0.14}, "ground_state": {"method": "r²SCAN", "program": "dft", "energy_above_hull_meV_per_atom": 6, "magnetic_order": "none"}, "notes_on_the_results": {"notes": ["Electrons, whose edge lies at the zone-boundary point k = (0.5, 0.5, 0): 0.47 mₑ in the ab plane and 300 along c, with a harmonic mean of 0.71. Their density-of-states mass, with all bands and valleys, is 1.19 mₑ. At the edge's own wavevector, the next band lies 1.08 eV higher. Among the states within 0.1 eV of the edge, that vertical distance falls to about 0.89 eV.", "Holes, whose edge lies at Γ: 0.84 mₑ in the ab plane and 1200 along c, with a harmonic mean of 1.26. Their density-of-states mass, with all bands and valleys, is 2.80 mₑ. At the edge's own wavevector, the next band lies 0.18 eV lower. Among the states within 0.1 eV of the edge, that vertical distance falls to about 0.14 eV.", "The remaining notes are on the crystal's structure and ground state.", "The crystal lies 6 meV per atom above another structure of this formula, one from the Materials Project in space group Cmce."]}, "run_times": {"this_property": ["r²SCAN single point with band energies, 3 runs (17 atoms, 49 k-points): from 7 s (bands at 1 k-point) to 28 s (bands at 30 k-points) on 4 vCPUs (Intel Xeon), summing to 55 s.", "r²SCAN single point with band energies, 4 runs (17 atoms, 49 k-points): from 10 s (bands at 250 k-points) to 23 s (bands at 320 k-points) on 16 vCPUs (Intel Xeon), summing to 75 s.", "BoltzTraP2, band interpolation and Boltzmann transport (17 atoms, 5 bands, 428 irreducible k-points): 12 s on 4 vCPUs (AMD EPYC).", "Together these used 24 vCPU-minutes."]}}